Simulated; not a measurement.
{"formula": "Sn3N4", "space_group": "Fd-3m", "property": "point defect", "of": {"defect": "Ga on Sn's site", "site": ["Sn", "8a", 0.125, 0.125, 0.125]}, "method": {"name": "HSE06 supercell at one k-point, with the atoms held where r²SCAN left them after a search in PBEsol, and corrected for its size", "program": "VASP 6.6.1, with our DFT code for the band gap and the permittivities, and pydefect 0.10.1 for the correction"}, "notes": ["VASP then ran HSE06 on four of the defect's structures and on the perfect cell, with the atoms held. Those are the states that were stable in r²SCAN or might become so, and the hybrid hasn't tested any other charge. The valence-band top is the perfect cell's highest level, moved by r²SCAN's step from its k-point to the true top, and the gap of 1.6 eV is HSE06's by our DFT code. These values leave out spin–orbit coupling, which hardly changes the ground state's gap.", "Each charge's spin was chosen at a k-point that splits degenerate levels, and in PBEsol unless another came close there, so a higher one may be the true one. Only the nearest neighbours are listed, so longer bonds may be left out."], "caution": "Some of these results are doubtful; see the notes after them.", "structure": {"origin_choice": 2, "cell": {"a": 9.037}, "sites": [["Sn", "8a", 0.125, 0.125, 0.125], ["Sn", "16d", 0.5, 0.5, 0.5], ["N", "32e", 0.259, 0.259, 0.259]], "relaxed_in": "r²SCAN", "starting_structure": "a calculated one from the Materials Project"}, "values": {"host_band_gap_eV": 1.64, "stable_charges": [3, -1], "transition_levels": [{"charges": "+3/-1", "above_valence_band_eV": 0.45, "below_conduction_band_eV": 1.19}]}, "ground_state": {"method": "r²SCAN", "program": "our DFT code", "energy_above_hull_meV_per_atom": 89, "magnetic_order": "none"}, "notes_on_the_results": {"notes": ["Charges from +3 to −1 were calculated, in a supercell of 84 atoms whose images lie 11.1 Å apart. There, at one mean-value k-point, away from Γ, VASP relaxed 17 defect structures with PBEsol, and then, with r²SCAN, the best at each charge that the defect held. A relaxation stops, often at its first step in the second functional, once it is predicted to gain under 4 meV more in the first or 8 meV in the second, and that gain is counted. One that runs out of steps may have up to 50 meV left. The size correction (after Kumagai and Oba) uses a static permittivity of 15.4. Of two sites it is on the one that is lowest at a charge of −1, by 0.13 eV in PBEsol. Its other charges were started only there, and on another site its levels may differ.", "As the Fermi level rises through the gap, the defect's charge goes from +3 to −1. (+3/−1) lies 0.45 eV above the valence-band top and 1.19 eV below the conduction-band bottom. It takes more than one electron at once (negative U), and there the charge +2 lies 0.31 eV higher, +1 lies 0.49 eV higher and 0 lies 0.37 eV higher by a hydrogen-like estimate.", "Counting from the valence-band top, the study from r²SCAN's energies, in the same gap, has (+3/−1) at 0.44 eV.", "At a charge of −1, it has 4 N at 2.04 Å, where Sn had 4 N at 2.10 Å. At a charge of +3, with two unpaired electrons and 73% of the atoms' spin on two N, it has 4 N at 1.97 to 2.16 Å, where Sn had 4 N at 2.10 Å, and lies 0.4 Å off the site, and 2 N atoms have moved 1.0 to 1.1 Å off their sites, and two N have formed a bond of 1.32 Å.", "At a charge of +3, HSE06 leaves a force of 2.0 eV/Å, net of any in the perfect cell, on an atom, so that state might gain up to some tenths of an eV by relaxing.", "The remaining notes are on the crystal's structure and ground state.", "At its size, the gap in r²SCAN is typically 20 to 40% too narrow, by our tests, and can be under half the real one."], "on_the_method": {"known_error": "Only two deep acceptors' levels were checked, which were 0.06 and 0.13 eV deeper than measured."}}, "run_times": {"this_property": ["Our DFT code, HSE06 single point with band energies (14 atoms, 5×5×5 k-mesh, bands at 1 k-point): 50 s on 16 vCPUs (AMD EPYC).", "Our DFT code, r²SCAN single point with band energies (14 atoms, 5×5×5 k-mesh, bands at 4 k-points): 6 s on 4 vCPUs (AMD EPYC).", "Our DFT code, r²SCAN DFPT Γ-point phonons, permittivity and Born charges with their ground state (14 atoms, 5×5×5 k-mesh, 7×7×7 k-mesh for the density and further k-points of its own for the field's response): 85 s on 4 vCPUs (AMD EPYC 9R45).", "pydefect, finite-size charge corrections, 24 runs: 2 to 4 s each on 4 vCPUs, summing to 59 s.", "Its runs, timed or not, include those on the perfect crystal, and the semilocal search for the defect's structures."]}}